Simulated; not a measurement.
{"formula": "NaHg6In", "space_group": "Cmmm", "property": "Bader charges", "method": {"name": "r²SCAN, with Bader's analysis of the density", "program": "our DFT code", "known_error": "In our tests on over 100 crystals, our DFT code's and VASP's mean charges of an element differed by 0.01 e in the median, and by about 0.3 e at most, in perchlorates, where our DFT code's match a calculation with all the electrons."}, "notes": ["A Bader charge is not an oxidation state: in a salt it's usually smaller, and in an alloy it also counts how the atoms share the space.", "Our own script averages the atoms' charges, and gives any maximum of the density on a bond between two like atoms of a non-metal or metalloid to those atoms.", "Electrons between the atoms, as in an electride, count as an atom's unless the density has a maximum there.", "The values leave out spin–orbit coupling."], "structure": {"cell": {"a": 8.987, "b": 9.67, "c": 4.649}, "sites": [["Na", "2a", 0, 0, 0], ["Hg", "4e", 0.25, 0.25, 0], ["Hg", "4h", 0.2515, 0, 0.5], ["Hg", "4j", 0, 0.2379, 0.5], ["In", "2b", 0.5, 0, 0]], "relaxed_in": "r²SCAN", "starting_structure": "a calculated one from the Alexandria database"}, "values": {"mean_charges_e": {"Na": 0.83, "Hg": -0.21, "In": 0.45}, "mean_basin_volumes_Å3": {"Na": 9.5, "Hg": 28.1, "In": 23.8}}, "ground_state": {"method": "r²SCAN", "program": "our DFT code", "energy_above_hull_meV_per_atom": 14, "magnetic_order": "none"}, "run_times": {"this_property": ["Our DFT code, r²SCAN single point with Bader charges (8 atoms, 432 k-points): 14 s on 4 vCPUs (AMD EPYC)."]}}